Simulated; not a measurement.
{"material": "LaAl₀.₂₅Sc₀.₇₅O₃/NaTaO₃ on LaAl₀.₂₅Sc₀.₇₅O₃(001)", "family": "junctions of perovskite oxides", "design": {"substrate": "LaAl0.25Sc0.75O3", "face": "001", "first": "LaAl0.25Sc0.75O3", "second": "NaTaO3"}, "junction": "LaAl₀.₂₅Sc₀.₇₅O₃/NaTaO₃ on LaAl₀.₂₅Sc₀.₇₅O₃(001)", "structure": "perovskite", "substrate": "LaAl₀.₂₅Sc₀.₇₅O₃", "face": "(001)", "method": {"program": "dft", "version": "0.2.0 for most permittivities and relaxations of superlattices", "settings": "PAW at 520 eV. Each layer is relaxed in r²SCAN as a strained bulk crystal. Its band edges are those of a dielectric-dependent hybrid, which is PBE0 with its share of exact exchange set once to the inverse of the layer's electronic permittivity in r²SCAN. r²SCAN adds the shifts from a finer k-mesh and from spin–orbit coupling. The potentials at the atoms of an r²SCAN superlattice line up the two layers, whose middles are held while the interfaces relax, and the barriers are the mean of its two interfaces'."}, "check_against_measurements": {"summary": "The barrier for holes was compared with five measured junctions (Schafranek et al., 2011; Treske et al., 2015; Baniecki et al., 2017; Kim et al., 2019; Hoffmann et al., 2026), which are too few for a verdict. Two of the five are photoemission values that their authors think 0.3 and 0.4 eV too small, and two more junctions were left out since laboratories disagree. Its mean error was 0.58 eV in a value, more than the measured values' mean size of 0.34 eV, and 0.43 eV in a change between two junctions, which beats predicting no change (0.73 eV) only through one of the five. Two barriers calculated as 1.1 eV were measured as 0.16 and 0.30 eV, and one calculated as −0.54 eV as 0.15 eV. HSE06, which hadn't been chosen beforehand, did better on the same five, with 0.37 eV in a value and 0.16 eV in a change. The barrier for electrons did worse than predicting no change, with a mean error of 1.2 eV on six junctions, whose values were derived from valence offsets and gaps, or from tunnelling fits that their authors call underestimates (Kim et al., 2017 and 2019; Cho et al., 2021). Alloys and the gaps are unchecked.", "properties": {"barrier for holes": {"bar": "missed, with too few cases, an error in a change of 0.43 eV, against a bar of 0.35 and 0.73 for predicting no change, and an error in a value of 0.58 eV, against a bar of 0.17", "least_change_taken_as_resolved": "0.75 eV"}}, "failed": {"barrier for electrons": "an error in a change of 0.83 eV, against a bar of 0.13 and 0.27 for predicting no change"}}, "warnings": "An alloy is one small ordered cell, the interfaces are undoped, and the atoms don't vibrate. Whether a layer could be grown, or would relax its strain, separate or take another structure, is untested. Each bulk layer keeps a centre of inversion, so a ferroelectric is calculated unpolarised. The superlattice's free planes can polarise. In five junctions with a titanate, barring their moves in the plane changed the r²SCAN line-up by up to 0.05 eV. Relaxed in the DFT code's r²SCAN, eleven alloys' lattice constants lay from 0.1% below to 0.8% above the interpolated ones, so an alloy's strains can be out by that much. Two B cations in equal amounts are in rock-salt order, whose gap may be far from a random alloy's. The layers share an AO plane at one interface and a BO₂ plane at the other, and the barriers are the mean of the two. Those planes leave no charge even where the cations' valences differ, so any electron gas is left out.", "definitions": "The barrier for electrons is the second layer's conduction edge less the first's, and that for holes is the first's valence edge less the second's. Of the four methods, the last is the result, and the only one that the check against measurements speaks of. The substrate only sets the lattice in the plane. Strain is positive under tension, against a lattice that in an alloy is interpolated linearly between calculated ones.", "barriers_from_the_first_layer_into_the_second_eV": {"r²SCAN": {"electrons": -1.821, "holes": 0.106}, "HSE06": {"electrons": -2.144, "holes": 0.067}, "dielectric-dependent hybrid": {"electrons": -2.129, "holes": 0.025}, "that hybrid with spin–orbit coupling": {"electrons": -2.254, "holes": 0.039}}, "calculated_alignment": "between straddling and staggered, as one barrier is under 0.1 eV", "layers": [{"material": "LaAl₀.₂₅Sc₀.₇₅O₃", "is_an_ordered_model_of_an_alloy": true, "strains_along_the_cell_vectors_in_the_plane_percent": [0.0, 0.0], "principal_strains_in_the_plane_percent": [0.0, 0.0], "strain_along_the_growth_percent": 0.23, "mean_bonds_A": {"Al–O": 1.954, "Sc–O": 2.088}, "mean_B_O_B_angles_degrees": {"in the plane": 152.9, "across the plane": 152.3}, "electronic_permittivity_r2scan": 4.59, "share_of_exact_exchange": 0.218, "orbitals_of_the_edges_r2scan": {"valence": {"O 2p": 0.973, "La 5p": 0.009, "La 5d": 0.009}, "conduction": {"O 2p": 0.034, "Sc 3d": 0.549, "La 5d": 0.137, "La 4f": 0.278}}, "gap_eV": {"r²SCAN": 4.541, "HSE06": 5.86, "dielectric-dependent hybrid": 6.285, "that hybrid with spin–orbit coupling": 6.285}, "structure_before_relaxing_A": {"symbols": ["O", "O", "O", "O", "O", "O", "O", "O", "O", "O", "O", "O", "Al", "Sc", "Sc", "Sc", "La", "La", "La", "La"], "cell": [[5.64, 0.0, 0.0], [0.0, 5.64, 0.0], [0.0, 0.0, 7.977]], "positions": [[1.269, 1.551, -0.199404], [4.089, 1.269, 0.199404], [1.551, 4.371, -0.199404], [4.371, 4.089, 0.199404], [0.28203, 0.0, 1.99425], [2.53797, 2.82, 1.99425], [1.269, 1.551, 4.187904], [4.089, 1.269, 3.789096], [1.551, 4.371, 4.187904], [4.371, 4.089, 3.789096], [-0.28203, 0.0, 5.98275], [3.10203, 2.82, 5.98275], [0.0, 0.0, 0.0], [2.82, 2.82, 0.0], [0.0, 0.0, 3.9885], [2.82, 2.82, 3.9885], [2.82, 0.0, 1.99425], [0.0, 2.82, 1.99425], [2.82, 0.0, 5.98275], [0.0, 2.82, 5.98275]]}, "structure_after_relaxing_A": {"symbols": ["O", "O", "O", "O", "O", "O", "O", "O", "O", "O", "O", "O", "Al", "Sc", "Sc", "Sc", "La", "La", "La", "La"], "cell": [[5.64, 0.0, 0.0], [0.0, 5.64, 0.0], [0.018824, 0.005232, 7.995692]], "positions": [[1.213086, 1.517707, 7.656322], [4.145431, 1.196896, 0.34441], [1.513392, 4.448336, 7.651282], [4.445738, 4.127525, 0.33937], [0.472968, 0.108591, 1.899562], [2.336856, 2.951239, 1.987768], [1.129073, 1.701885, 4.362099], [3.953191, 1.118652, 3.612327], [1.705633, 4.526579, 4.383365], [4.529751, 3.943347, 3.633592], [5.185856, -0.103359, 6.096129], [3.321968, 2.693993, 6.007923], [0.0, 0.0, -0.0], [2.82, 2.82, -0.0], [0.009412, 0.002616, 3.997846], [2.829412, 2.822616, 3.997846], [2.864628, -0.172461, 1.95021], [-0.032105, 2.62513, 1.949117], [2.794196, 0.177693, 6.045481], [0.050929, 3.020101, 6.046574]]}}, {"material": "NaTaO₃", "is_an_ordered_model_of_an_alloy": false, "strains_along_the_cell_vectors_in_the_plane_percent": [2.73, 2.73], "principal_strains_in_the_plane_percent": [2.73, 2.73], "strain_along_the_growth_percent": -0.48, "mean_bonds_A": {"Ta–O": 1.997}, "mean_B_O_B_angles_degrees": {"in the plane": 165.1, "across the plane": 157.9}, "electronic_permittivity_r2scan": 4.77, "share_of_exact_exchange": 0.21, "orbitals_of_the_edges_r2scan": {"valence": {"O 2p": 0.999}, "conduction": {"O 2p": 0.023, "Ta 5d": 0.973}}, "gap_eV": {"r²SCAN": 2.826, "HSE06": 3.783, "dielectric-dependent hybrid": 4.181, "that hybrid with spin–orbit coupling": 4.07}, "structure_before_relaxing_A": {"symbols": ["O", "O", "O", "O", "O", "O", "O", "O", "O", "O", "O", "O", "Ta", "Ta", "Ta", "Ta", "Na", "Na", "Na", "Na"], "cell": [[5.64, 0.0, 0.0], [0.0, 5.64, 0.0], [0.0, 0.0, 7.640423]], "positions": [[1.269, 1.551, -0.190987], [4.089, 1.269, 0.190987], [1.551, 4.371, -0.190987], [4.371, 4.089, 0.190987], [0.282035, 0.0, 1.910106], [2.537965, 2.82, 1.910106], [1.269, 1.551, 4.011198], [4.089, 1.269, 3.629225], [1.551, 4.371, 4.011198], [4.371, 4.089, 3.629225], [-0.282035, 0.0, 5.730317], [3.102035, 2.82, 5.730317], [0.0, 0.0, 0.0], [2.82, 2.82, 0.0], [0.0, 0.0, 3.820212], [2.82, 2.82, 3.820212], [2.82, 0.0, 1.910106], [0.0, 2.82, 1.910106], [2.82, 0.0, 5.730317], [0.0, 2.82, 5.730317]]}, "structure_after_relaxing_A": {"symbols": ["O", "O", "O", "O", "O", "O", "O", "O", "O", "O", "O", "O", "Ta", "Ta", "Ta", "Ta", "Na", "Na", "Na", "Na"], "cell": [[5.64, 0.0, 0.0], [0.0, 5.64, 0.0], [0.0, 0.0, 7.727803]], "positions": [[1.410434, 1.409604, 7.467924], [4.230434, 1.410396, 0.259879], [1.409566, 4.229604, 7.467924], [4.229566, 4.230396, 0.259879], [0.377671, 0.000374, 1.931951], [2.442329, 2.820374, 1.931951], [1.410434, 1.409604, 4.123781], [4.230434, 1.410396, 3.604022], [1.409566, 4.229604, 4.123781], [4.229566, 4.230396, 3.604022], [5.262329, -0.000374, 5.795852], [3.197671, 2.819626, 5.795852], [0.0, -0.0, 0.0], [2.82, 2.82, 0.0], [0.0, -0.0, 3.863901], [2.82, 2.82, 3.863901], [2.859315, 0.001195, 1.931951], [-0.039315, 2.821195, 1.931951], [2.780685, -0.001195, 5.795852], [0.039315, 2.818805, 5.795852]]}}], "superlattice": {"thicknesses_A": {"LaAl₀.₂₅Sc₀.₇₅O₃": 22.0, "NaTaO₃": 25.1}, "atoms_held": [1, 3, 6, 8, 11, 14, 17, 20, 23, 26, 29, 31, 34, 36, 39, 42, 45, 48, 51, 53, 56, 59, 63, 66, 70, 73, 76, 79, 82, 85, 89, 92, 95, 98, 102, 105, 108, 111, 115, 118], "structure_before_relaxing_A": {"symbols": ["O", "O", "O", "O", "O", "O", "O", "O", "O", "O", "O", "O", "O", "O", "O", "O", "O", "O", "O", "O", "O", "O", "O", "O", "O", "O", "O", "O", "O", "O", "O", "O", "O", "Al", "Al", "Al", "Sc", "Sc", "Sc", "Sc", "Sc", "Sc", "Sc", "Sc", "La", "La", "La", "La", "La", "La", "La", "La", "La", "La", "La", "O", "O", "O", "O", "O", "O", "O", "O", "O", "O", "O", "O", "O", "O", "O", "O", "O", "O", "O", "O", "O", "O", "O", "O", "O", "O", "O", "O", "O", "O", "O", "O", "O", "O", "O", "O", "O", "O", "O", "Ta", "Ta", "Ta", "Ta", "Ta", "Ta", "Ta", "Ta", "Ta", "Ta", "Ta", "Ta", "Ta", "Na", "Na", "Na", "Na", "Na", "Na", "Na", "Na", "Na", "Na", "Na", "Na", "Na"], "cell": [[5.64, 0.0, 0.0], [0.0, 5.64, 0.0], [0.051766, 0.014388, 47.103513]], "positions": [[1.246028, 1.526863, 46.764143], [1.213086, 1.517707, 7.656322], [1.23191, 1.522939, 15.652014], [4.164255, 1.202128, 8.340102], [4.183079, 1.20736, 16.335794], [1.546334, 4.457492, 46.759103], [1.513392, 4.448336, 7.651282], [1.532216, 4.453568, 15.646974], [4.464562, 4.132757, 8.335062], [4.483386, 4.137989, 16.330754], [0.472968, 0.108591, 1.899562], [0.491792, 0.113823, 9.895254], [0.510616, 0.119055, 17.890946], [2.336856, 2.951239, 1.987768], [2.35568, 2.956471, 9.98346], [2.374504, 2.961703, 17.979152], [1.129073, 1.701885, 4.362099], [1.147897, 1.707117, 12.357791], [1.166721, 1.712349, 20.353483], [3.953191, 1.118652, 3.612327], [3.972015, 1.123884, 11.608019], [3.990839, 1.129116, 19.603711], [1.705633, 4.526579, 4.383365], [1.724457, 4.531811, 12.379057], [1.743281, 4.537043, 20.374749], [4.529751, 3.943347, 3.633592], [4.548575, 3.948579, 11.629284], [4.567399, 3.953811, 19.624976], [5.185856, 5.536641, 6.096129], [5.20468, 5.541873, 14.091821], [3.321968, 2.693993, 6.007923], [3.340792, 2.699225, 14.003615], [3.359616, 2.704457, 21.999307], [0.0, 0.0, 0.0], [0.018824, 0.005232, 7.995692], [0.037648, 0.010464, 15.991384], [2.838824, 2.825232, 7.995692], [2.857648, 2.830464, 15.991384], [0.009412, 0.002616, 3.997846], [0.028236, 0.007848, 11.993538], [0.04706, 0.01308, 19.98923], [2.829412, 2.822616, 3.997846], [2.848236, 2.827848, 11.993538], [2.86706, 2.83308, 19.98923], [2.864628, 5.467539, 1.95021], [2.883452, 5.472771, 9.945902], [2.902276, 5.478003, 17.941594], [5.607895, 2.62513, 1.949117], [5.626719, 2.630362, 9.944809], [5.645543, 2.635594, 17.940501], [2.794196, 0.177693, 6.045481], [2.81302, 0.182925, 14.041173], [0.050929, 3.020101, 6.046574], [0.069753, 3.025333, 14.042266], [0.088577, 3.030565, 22.037958], [1.4622, 1.423992, 23.660225], [1.4622, 1.423992, 31.388028], [1.4622, 1.423992, 39.115831], [4.2822, 1.424784, 24.179983], [4.2822, 1.424784, 31.907786], [4.2822, 1.424784, 39.635589], [4.230434, 1.410396, 0.259879], [1.461332, 4.243992, 23.660225], [1.461332, 4.243992, 31.388028], [1.461332, 4.243992, 39.115831], [4.281332, 4.244784, 24.179983], [4.281332, 4.244784, 31.907786], [4.281332, 4.244784, 39.635589], [4.229566, 4.230396, 0.259879], [0.429437, 0.014762, 25.852055], [0.429437, 0.014762, 33.579858], [0.429437, 0.014762, 41.307661], [2.494095, 2.834762, 25.852055], [2.494095, 2.834762, 33.579858], [2.494095, 2.834762, 41.307661], [1.4622, 1.423992, 28.043885], [1.4622, 1.423992, 35.771688], [1.4622, 1.423992, 43.499491], [4.2822, 1.424784, 27.524126], [4.2822, 1.424784, 35.251929], [4.2822, 1.424784, 42.979732], [1.461332, 4.243992, 28.043885], [1.461332, 4.243992, 35.771688], [1.461332, 4.243992, 43.499491], [4.281332, 4.244784, 27.524126], [4.281332, 4.244784, 35.251929], [4.281332, 4.244784, 42.979732], [5.314095, 0.014014, 21.988153], [5.314095, 0.014014, 29.715956], [5.314095, 0.014014, 37.443759], [5.314095, 0.014014, 45.171562], [3.249437, 2.834014, 29.715956], [3.249437, 2.834014, 37.443759], [3.249437, 2.834014, 45.171562], [0.051766, 0.014388, 23.920104], [0.051766, 0.014388, 31.647907], [0.051766, 0.014388, 39.37571], [2.871766, 2.834388, 23.920104], [2.871766, 2.834388, 31.647907], [2.871766, 2.834388, 39.37571], [2.82, 2.82, 0.0], [0.051766, 0.014388, 27.784005], [0.051766, 0.014388, 35.511808], [0.051766, 0.014388, 43.239611], [2.871766, 2.834388, 27.784005], [2.871766, 2.834388, 35.511808], [2.871766, 2.834388, 43.239611], [2.911081, 0.015583, 25.852055], [2.911081, 0.015583, 33.579858], [2.911081, 0.015583, 41.307661], [5.652451, 2.835583, 25.852055], [5.652451, 2.835583, 33.579858], [5.652451, 2.835583, 41.307661], [2.832451, 0.013193, 21.988153], [2.832451, 0.013193, 29.715956], [2.832451, 0.013193, 37.443759], [2.832451, 5.653193, 45.171562], [0.091081, 2.833193, 29.715956], [0.091081, 2.833193, 37.443759], [0.091081, 2.833193, 45.171562]]}, "structure_after_relaxing_A": {"symbols": ["O", "O", "O", "O", "O", "O", "O", "O", "O", "O", "O", "O", "O", "O", "O", "O", "O", "O", "O", "O", "O", "O", "O", "O", "O", "O", "O", "O", "O", "O", "O", "O", "O", "Al", "Al", "Al", "Sc", "Sc", "Sc", "Sc", "Sc", "Sc", "Sc", "Sc", "La", "La", "La", "La", "La", "La", "La", "La", "La", "La", "La", "O", "O", "O", "O", "O", "O", "O", "O", "O", "O", "O", "O", "O", "O", "O", "O", "O", "O", "O", "O", "O", "O", "O", "O", "O", "O", "O", "O", "O", "O", "O", "O", "O", "O", "O", "O", "O", "O", "O", "Ta", "Ta", "Ta", "Ta", "Ta", "Ta", "Ta", "Ta", "Ta", "Ta", "Ta", "Ta", "Ta", "Na", "Na", "Na", "Na", "Na", "Na", "Na", "Na", "Na", "Na", "Na", "Na", "Na"], "cell": [[5.64, 0.0, 0.0], [0.0, 5.64, 0.0], [0.051766, 0.014388, 47.103513]], "positions": [[1.479605, 1.401135, 46.948029], [1.213086, 1.517707, 7.656322], [1.229514, 1.523036, 15.65185], [4.164255, 1.202128, 8.340102], [4.18133, 1.207469, 16.324843], [1.463408, 4.230363, 46.944018], [1.513392, 4.448336, 7.651282], [1.527698, 4.449534, 15.625937], [4.464562, 4.132757, 8.335062], [4.475686, 4.143209, 16.319661], [0.379741, 0.054143, 1.871506], [0.491792, 0.113823, 9.895254], [0.509975, 0.088901, 17.86605], [2.43484, 2.886728, 1.933637], [2.35568, 2.956471, 9.98346], [2.386546, 2.979451, 17.972471], [1.09858, 1.733371, 4.294363], [1.147897, 1.707117, 12.357791], [1.111833, 1.74753, 20.228341], [3.904815, 1.087362, 3.627622], [3.972015, 1.123884, 11.608019], [4.042093, 1.194251, 19.501983], [1.722893, 4.553356, 4.308604], [1.724457, 4.531811, 12.379057], [1.648671, 4.457783, 20.369705], [4.563313, 3.906789, 3.657587], [4.548575, 3.948579, 11.629284], [4.545832, 3.959895, 19.677718], [5.193025, 5.539272, 6.081763], [5.20468, 5.541873, 14.091821], [3.302591, 2.697823, 5.992906], [3.340792, 2.699225, 14.003615], [3.295665, 2.654991, 22.078921], [0.009586, -0.050579, -0.021088], [0.018824, 0.005232, 7.995692], [0.034879, 0.008224, 15.981586], [2.838824, 2.825232, 7.995692], [2.855368, 2.833578, 15.990465], [-0.013977, 0.016003, 3.974916], [0.028236, 0.007848, 11.993538], [0.064299, 0.022051, 19.923922], [2.837055, 2.832937, 3.986112], [2.848236, 2.827848, 11.993538], [2.844024, 2.820901, 19.978421], [2.810627, 5.549564, 1.893657], [2.883452, 5.472771, 9.945902], [2.907999, 5.485565, 17.946746], [5.614345, 2.713886, 1.911812], [5.626719, 2.630362, 9.944809], [5.636958, 2.640733, 17.932161], [2.790377, 0.176105, 6.028952], [2.81302, 0.182925, 14.041173], [0.045642, 3.020749, 6.035048], [0.069753, 3.025333, 14.042266], [0.102731, 3.070036, 21.812961], [1.278697, 1.569058, 23.663749], [1.4622, 1.423992, 31.388028], [1.526956, 1.340153, 39.131772], [4.152596, 1.287284, 24.301373], [4.2822, 1.424784, 31.907786], [4.35237, 1.48285, 39.64231], [4.210823, 1.386111, 0.348767], [1.564588, 4.317433, 23.61489], [1.461332, 4.243992, 31.388028], [1.396973, 4.157176, 39.126011], [4.419451, 4.072942, 24.195854], [4.281332, 4.244784, 31.907786], [4.19757, 4.296314, 39.637375], [4.25412, 4.20231, 0.351386], [0.463415, -0.02231, 25.870295], [0.429437, 0.014762, 33.579858], [0.396015, -0.050342, 41.33422], [2.466184, 2.8663, 25.876988], [2.494095, 2.834762, 33.579858], [2.510958, 2.772475, 41.310532], [1.519871, 1.365564, 28.049996], [1.4622, 1.423992, 35.771688], [1.549423, 1.341063, 43.509827], [4.320217, 1.457559, 27.515649], [4.2822, 1.424784, 35.251929], [4.365058, 1.495625, 43.028561], [1.409184, 4.186492, 28.080631], [1.461332, 4.243992, 35.771688], [1.395138, 4.148764, 43.51184], [4.246698, 4.276868, 27.527194], [4.281332, 4.244784, 35.251929], [4.199605, 4.313356, 43.028548], [5.248226, -0.051787, 22.072541], [5.308055, 0.053744, 29.715641], [5.314095, 0.014014, 37.443759], [5.382839, 0.013224, 45.24675], [3.260371, 2.862273, 29.716961], [3.249437, 2.834014, 37.443759], [3.270795, 2.846976, 45.168574], [-0.005675, 0.131346, 23.943856], [0.051766, 0.014388, 31.647907], [0.048201, 0.112583, 39.42277], [2.885859, 2.922357, 23.947194], [2.871766, 2.834388, 31.647907], [2.858928, 2.929261, 39.359033], [2.768959, 2.787859, -0.09252], [0.056221, -0.107346, 27.794065], [0.051766, 0.014388, 35.511808], [-0.051027, 0.033344, 43.340943], [2.88226, 2.71589, 27.797426], [2.871766, 2.834388, 35.511808], [2.773232, 2.840126, 43.219039], [2.87586, -0.032189, 25.950212], [2.911081, 0.015583, 33.579858], [2.860977, 0.130754, 41.321808], [5.679618, 2.813119, 25.932993], [5.652451, 2.835583, 33.579858], [5.603904, 2.984487, 41.323944], [2.82669, 0.200302, 21.826637], [2.838884, -0.088849, 29.741404], [2.832451, 0.013193, 37.443759], [2.769612, 5.597872, 45.153319], [0.091218, 2.729065, 29.739693], [0.091081, 2.833193, 37.443759], [0.022265, 2.815158, 45.14316]]}}, "run_times": ["r²SCAN relaxation of a strained layer in the DFT code, 4 runs (20 atoms): 37 to 97 s each on 16 vCPUs (AMD EPYC, Intel Xeon).", "r²SCAN bands and permittivity of a strained layer in the DFT code, 2 runs (20 atoms): 103 to 208 s each on 16 vCPUs (AMD EPYC, Intel Xeon).", "r²SCAN, HSE06, dielectric-dependent hybrid and spin–orbit levels of a strained layer in the DFT code, 2 runs (20 atoms): 106 to 222 s each on 16 vCPUs (AMD EPYC).", "r²SCAN relaxation of the superlattice (120 atoms): 325 s on 16 vCPUs (Intel Xeon)."]}